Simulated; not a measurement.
{"formula": "BaPd5Au7", "space_group": "Imm2", "property": "Bader charges", "method": {"name": "r²SCAN, with Bader's analysis of the density", "program": "our DFT code", "known_error": "In our tests on over 100 crystals, our DFT code's and VASP's mean charges of an element differed by 0.01 e in the median, and by about 0.3 e at most, in perchlorates, where our DFT code's match a calculation with all the electrons."}, "notes": ["Sites are numbered by element in the order of the structure's list, and are given only where an element's atoms differ by 0.05 e or more.", "A Bader charge is not an oxidation state: in a salt it's usually smaller, and in an alloy it also counts how the atoms share the space.", "Our own script averages the atoms' charges, and gives any maximum of the density on a bond between two like atoms of a non-metal or metalloid to those atoms.", "Electrons between the atoms, as in an electride, count as an atom's unless the density has a maximum there.", "The values leave out spin–orbit coupling."], "structure": {"cell": {"a": 5.491, "b": 9.361, "c": 9.354}, "sites": [["Ba", "2a", 0, 0, 0], ["Pd", "2b", 0, 0.5, 0.2653], ["Pd", "8e", 0.2502, 0.2496, 0.7514], ["Au", "2a", 0, 0, 0.3473], ["Au", "2a", 0, 0, 0.6595], ["Au", "2b", 0, 0.5, 0.7265], ["Au", "4d", 0, 0.2754, 0.5005], ["Au", "4d", 0, 0.3483, 0.0025]], "relaxed_in": "r²SCAN", "starting_structure": "a calculated one from the Alexandria database"}, "values": {"mean_charges_e": {"Ba": 1.38, "Pd": -0.05, "Au": -0.16}, "charges_of_unlike_sites_e": {"Au1": -0.1, "Au2": -0.15, "Au3": -0.2, "Au4": -0.23, "Au5": -0.12}, "mean_basin_volumes_Å3": {"Ba": 22.6, "Pd": 16.2, "Au": 19.6}}, "ground_state": {"method": "r²SCAN", "program": "our DFT code", "energy_above_hull_meV_per_atom": 53, "magnetic_order": "none"}, "run_times": {"this_property": ["Our DFT code, r²SCAN single point with Bader charges (13 atoms, 360 k-points): 33 s on 16 vCPUs (Intel Xeon)."]}}